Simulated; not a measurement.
{"formula": "CaMg2BiN", "space_group": "P4/mmm", "property": "Bader charges", "method": {"name": "r²SCAN, with Bader's analysis of the density", "program": "our DFT code", "known_error": "In our tests on over 100 crystals, our DFT code's and VASP's mean charges of an element differed by 0.01 e in the median, and by about 0.3 e at most, in perchlorates, where our DFT code's match a calculation with all the electrons."}, "notes": ["A Bader charge is not an oxidation state: in a salt it's usually smaller, and in an alloy it also counts how the atoms share the space.", "Our own script averages the atoms' charges, and gives any maximum of the density on a bond between two like atoms of a non-metal or metalloid to those atoms.", "Electrons between the atoms, as in an electride, count as an atom's unless the density has a maximum there.", "The values leave out spin–orbit coupling."], "caution": "The crystal's structure or ground state is in some doubt; see the notes after the results.", "structure": {"cell": {"a": 4.439, "c": 4.856}, "sites": [["Ca", "1a", 0, 0, 0], ["Mg", "2e", 0, 0.5, 0.5], ["Bi", "1c", 0.5, 0.5, 0], ["N", "1b", 0, 0, 0.5]], "relaxed_in": "r²SCAN", "starting_structure": "a calculated one from the Alexandria database"}, "values": {"mean_charges_e": {"Ca": 1.36, "Mg": 1.63, "Bi": -2.22, "N": -2.4}, "mean_basin_volumes_Å3": {"Ca": 12.6, "Mg": 6.6, "Bi": 48.1, "N": 21.8}}, "ground_state": {"method": "r²SCAN", "program": "our DFT code", "energy_above_hull_meV_per_atom": 102, "magnetic_order": "none"}, "notes_on_the_results": {"notes": ["The remaining notes are on the crystal's structure and ground state.", "The ground state's bands, in r²SCAN, touch or overlap only slightly, and that functional can close a real gap."]}, "run_times": {"this_property": ["Our DFT code, r²SCAN single point with Bader charges (5 atoms, 896 k-points): 11 s on 4 vCPUs (AMD EPYC)."]}}